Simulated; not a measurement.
{"formula": "FeNi5Cu2", "space_group": "I4/mmm", "property": "magnetic ground state among collinear orders", "method": {"name": "r²SCAN", "program": "dft", "known_error": "On metals of V to Ni other than oxides and halides in our tests, it told rightly whether a magnet has a net moment or is an antiferromagnet in 82 of 96, made strong magnets' net moments 14% too large on average, and gave moments to 13 of 22 that have no magnetic order. Its competing phases and elements may have used any of our builds. Put on one zero, their energies agreed within 0.13 meV per atom in nine of ten, but about one magnetic run in fifty ended in another state."}, "notes": ["The moments are spins alone, and a site's is that within a sphere whose radius is about 0.4 of its atom's shortest bond.", "A label such as Ni1 counts that element's sites, in the structure's order.", "Moments that are too large can reverse the polarisation's sign, as they do in iron.", "r²SCAN puts the magnetic metals Cr, Fe and Co too low in energy beside many of their compounds, so one that has been made can seem unstable, most of all where that element is among its competing phases.", "In our tests r²SCAN made most magnetic metals' net moments too large, a few by over half. A weak moment can be several times too large, and even a large one may not be real."], "caution": "Some of these results are doubtful; see the notes after them.", "values": {"magnetic_order": "ferromagnetic", "kind_of_order_is_decided_in_this_method": true, "net_moment_μB_per_formula_unit": 6.2, "magnetisation_T": 0.83, "site_moments_μB": {"Fe": 3.13, "Ni1": 0.85, "Ni2": 0.66}, "spin_polarisation_at_fermi_level_percent": -42, "list_of_orders": [{"order": "parallel spins", "energy_meV_per_magnetic_atom": 0}, {"order": "spins opposed in none of the Fe–Fe pairs at 3.55 Å and half at 7.35 Å", "energy_meV_per_magnetic_atom": 4.3}, {"order": "spins opposed in none of the Fe–Fe pairs at 3.55 Å and all at 7.35 Å", "energy_meV_per_magnetic_atom": 8.8}, {"order": "spins opposed in half of the Fe–Fe pairs at 3.55 Å and 3/4 at 7.35 Å", "energy_meV_per_magnetic_atom": 65}, {"order": "spins opposed in all of the Fe–Fe pairs at 3.55 Å and half at 7.35 Å", "energy_meV_per_magnetic_atom": 90}]}, "structure": {"cell": {"a": 3.552, "c": 13.81}, "sites": [["Fe", "2a", 0, 0, 0], ["Ni", "2b", 0, 0, 0.5], ["Ni", "8g", 0, 0.5, 0.1226], ["Cu", "4e", 0, 0, 0.2505]], "relaxed_in": "r²SCAN", "starting_structure": "a calculated one from the Alexandria database"}, "ground_state": {"method": "r²SCAN", "program": "dft", "energy_above_hull_meV_per_atom": 32}, "notes_on_the_results": {"notes": ["By their coarse meshes of k-points, the list's energies can be several meV off.", "The polarisation is averaged over about 0.1 eV, and is negative since it favours the minority spin.", "This is the lowest state found from eight collinear starts. The list's distances and energies, per Fe or Ni atom, are from rougher runs with fewer k-points, on the structure relaxed from parallel spins. With the two compared states relaxed and with the full k-points, the best other state of short period (spins opposed in none of the pairs at 3.55 Å and all at 7.35 Å) lies 9.1 meV per Fe or Ni atom higher. An order that turns over less often, as with two layers up and two down, or unevenly, as with one spin in four, lies closer to parallel spins, at +4.4 meV per Fe or Ni atom with the full k-points, but isn't counted as the best other state. The list leaves out further states, from +73 up."]}}